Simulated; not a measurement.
{"subject": "Diffusion of C as an interstitial, or on a site beside an interstitial Si atom, at charge 0, along the Σ5 (210)[001] symmetric tilt boundary of Si (diamond)", "series": ["Interstitials diffusing along the Σ5 (210)[001] symmetric tilt boundary of Si (diamond), in which the moving element or its charge changes", "Diffusion of C as an interstitial, or on a site beside an interstitial Si atom, at charge 0, along grain boundaries of Si (diamond), in which the boundary changes"], "method": "Plane-wave PAW r²SCAN, at a cutoff of 390 eV, with no spin–orbit coupling, zero-point energy, tunnelling or entropy. The periodic cell has 144 sites and one defect, 10.2 Å from its images. Its size is fixed, as are the atoms at its second boundary, 14.6 Å away. The perfect crystal's cell has 216 sites, and meshes that are about as dense. A learned potential proposed the defect's forms and the hops between them, some of several atoms at once, within about 4.5 Å of the boundary. An optimiser of ours then relaxed on r²SCAN's forces the forms that might be lowest, and the forms and saddles of the lowest routes, aiming at 0.03 eV/Å, on 5 k-points and with a Gaussian smearing of 0.01 eV. Those runs had no spin. For some lesser hop it found only a path that stays under the route's top, and no saddle. Hops in which atoms pass from site to site in a ring round the cell were left out. Each relaxed hop was traced from end to end, in steps that move no atom by more than about 0.7 Å, so a short one may have no points but its ends and its top. No frequencies were calculated. Each energy is a single point on 5 k-points, with a search for lower electronic states, extrapolated from a smearing of 0.01 eV. In the hybrids that search is the program's lighter one. The other methods are such single points on r²SCAN's deciding structures, on 5 k-points, scaled to their own volume of Si: HSE06 (390 eV, lengths × 0.999), DD-PBE0 (390 eV, lengths × 1.0024) and PBEsol (390 eV, lengths × 0.9978). Lengths, charges and moments are r²SCAN's. DD-PBE0 is a dielectric-dependent hybrid, whose share of exact exchange, 0.085, is one over r²SCAN's electronic permittivity of the host. Levels are means over the k-points, counted from the perfect crystal's valence edge. One with little share near the defect is the host's. A route is a chain of hops that carries C on without end, at least partly along the named direction, and its migration barrier is its highest point over that defect's lowest form. A guest and its vacancy or extra atom travel together, within about half the cell's width, so routes on which they part are left out. Each migration barrier counts from the lowest state in its own cell, so where the boundary binds the mover it can have a higher one than the crystal and still carry more.", "known_errors": "In random cases with a gap, a second search, twice as hard and on another potential, changed the easiest direction's value by 0.14 eV on average (10% of the mean value), and by over 0.1 eV in 2 of 12, and the other direction's by 0.05 eV on average (3% of the mean value), and by over 0.1 eV in 1 of 10. In tests, mostly of metals' grain boundaries, a new search in a cell of about twice the area changed the easiest direction's value by 0.15 eV on average (8% of the mean value), and by over 0.1 eV in 7 of 12, and the other direction's by 0.13 eV on average (6% of the mean value), and by over 0.1 eV in 3 of 11. One ordered boundary or interface at 0 K isn't a real one, which is more disordered and has many routes.", "lab_check": "Too few measurements could be compared to pass or fail our migration barriers in semiconductors. The mean error of r²SCAN was 1.39 eV for 5 activation energies of guests in polycrystalline Si, two of them of one guest (51% of their size, with 4 of ours too low). A dopant's measured one includes the cost of forming the defect that carries it, which a migration barrier doesn't. Counted instead from the dopant on its site, as we did only afterwards, As's two values are 30 and 33% too low.", "clean_boundary": {"method": "r²SCAN", "crystal": "diamond", "sigma": 5, "disorientation_deg": 36.87, "energy_J_m2": 0.424, "excess_volume_A": 0.03, "work_of_separation_J_m2": 2.96, "roomiest_hole_radius_A": 2.53, "roomiest_hole_radius_in_the_bulk_A": 2.36, "repeat_in_coincidence_cells": 1, "found_by": "A search of 1,396 trials on interatomic potentials, ranked by the learned PET-MAD, varied the grains' slide, the boundary's number of atoms and its repeat, at the crystal's composition. r²SCAN relaxed the lowest candidates, and this is the lowest of those that ended soundly, or the simplest that ties with it."}, "gap_of_the_perfect_crystal_eV": {"r²SCAN": 0.77, "HSE06": 1.14, "DD-PBE0": 0.99, "PBEsol": 0.47}, "in_the_perfect_crystal": [{"defect": "C as an interstitial, or on a site beside an interstitial Si atom", "searched": {"PET-MAD": {"starts": 89, "forms": 9, "paths": 73}, "r²SCAN": {"forms": 1, "paths": 1}}, "forms": [{"form": "A", "C": {"neighbours_A": {"Si": [1.73, 1.81, 1.81]}, "next_atom_beyond_those_A": 3.27, "Voronoi_volume_A3": 15.1, "from_the_nearest_Si_site_A": 1.08, "Bader_charge_e": -2.74}, "levels": {"r²SCAN": {"highest_filled": {"eV": 0.15, "share_near_the_defect": 0.43}, "lowest_empty": {"eV": 0.71, "share_near_the_defect": 0.34}}, "HSE06": {"highest_filled": {"eV": 0.17, "share_near_the_defect": 0.43}, "lowest_empty": {"eV": 1.09, "share_near_the_defect": 0.32}}}, "over_the_lowest_form_eV": {"r²SCAN": 0.0}}], "main_hops": [{"hop": 1, "between_forms": ["A", "A"], "atoms_that_move_A": [["C", 1.41], ["Si", 0.83], ["Si", 0.83]], "C_at_the_top": {"neighbours_A": {"Si": [1.86, 1.86, 2.05, 2.05]}, "next_atom_beyond_those_A": 3.03, "Voronoi_volume_A3": 13.6}, "levels": {"r²SCAN": {"highest_filled": {"eV": -0.03, "share_near_the_defect": 0.28}, "lowest_empty": {"eV": 0.8, "share_near_the_defect": 0.36}}, "HSE06": {"highest_filled": {"eV": 0.06, "share_near_the_defect": 0.35}, "lowest_empty": {"eV": 1.16, "share_near_the_defect": 0.36}}}, "top_over_its_two_ends_eV": {"r²SCAN": [0.66, 0.66]}, "top_over_the_lowest_form_eV": {"r²SCAN": 0.66}}], "lowest_route_in_any_direction": {"hops_in_a_repeat": 4, "repeat_A": 3.85, "highest_hop": 1, "migration_barrier_eV": {"r²SCAN": 0.66, "HSE06": 0.74, "DD-PBE0": 0.62, "PBEsol": 0.45}}}], "at_the_boundary": [{"defect": "C as an interstitial, or on a site beside an interstitial Si atom", "searched": {"PET-MAD": {"starts": 185, "forms": 115, "paths": 539}, "r²SCAN": {"forms": 21, "paths": 23, "further_tops_looked_at": 55}}, "forms": [{"form": "A", "C": {"height_A": 0.8, "neighbours_A": {"Si": [1.72, 1.8, 1.81]}, "next_atom_beyond_those_A": 3.13, "Voronoi_volume_A3": 15.6, "from_the_nearest_Si_site_A": 0.96}, "host_atoms_well_off_their_sites": 1, "levels": {"r²SCAN": {"highest_filled": {"eV": 0.15, "share_near_the_defect": 0.43}, "lowest_empty": {"eV": 0.93, "share_near_the_defect": 0.28}}, "HSE06": {"highest_filled": {"eV": 0.17, "share_near_the_defect": 0.43}, "lowest_empty": {"eV": 1.32, "share_near_the_defect": 0.27}}}, "over_the_lowest_form_eV": {"r²SCAN": 0.0}}, {"form": "B", "C": {"height_A": 0.11, "neighbours_A": {"Si": [1.87, 1.88, 1.9, 1.92]}, "next_atom_beyond_those_A": 2.93, "Voronoi_volume_A3": 12.3, "from_the_nearest_Si_site_A": 1.58}, "levels": {"r²SCAN": {"highest_filled": {"eV": -0.04, "share_near_the_defect": 0.45}, "lowest_empty": {"eV": 1.01, "share_near_the_defect": 0.16}}}, "over_the_lowest_form_eV": {"r²SCAN": 0.36}}, {"form": "C", "C": {"height_A": 0.5, "neighbours_A": {"Si": [1.72, 1.81, 1.83]}, "next_atom_beyond_those_A": 2.72, "Voronoi_volume_A3": 13.8, "from_the_nearest_Si_site_A": 1.03}, "levels": {"r²SCAN": {"highest_filled": {"eV": 0.15, "share_near_the_defect": 0.44}, "lowest_empty": {"eV": 0.84, "share_near_the_defect": 0.34}}}, "over_the_lowest_form_eV": {"r²SCAN": 0.36}}, {"form": "D", "C": {"height_A": 0.26, "neighbours_A": {"Si": [1.73, 1.82, 1.83]}, "next_atom_beyond_those_A": 3.08, "Voronoi_volume_A3": 15.1, "from_the_nearest_Si_site_A": 1.01}, "host_atoms_well_off_their_sites": 1, "levels": {"r²SCAN": {"highest_filled": {"eV": 0.08, "share_near_the_defect": 0.47}, "lowest_empty": {"eV": 0.77, "share_near_the_defect": 0.39}}}, "over_the_lowest_form_eV": {"r²SCAN": 0.53}}, {"form": "E", "C": {"height_A": 0.82, "neighbours_A": {"Si": [1.74, 1.79, 1.8]}, "next_atom_beyond_those_A": 3.31, "Voronoi_volume_A3": 16.4, "from_the_nearest_Si_site_A": 1.19}, "levels": {"r²SCAN": {"highest_filled": {"eV": 0.11, "share_near_the_defect": 0.42}, "lowest_empty": {"eV": 0.85, "share_near_the_defect": 0.35}}}, "over_the_lowest_form_eV": {"r²SCAN": 0.56}}, {"form": "F", "C": {"height_A": 0.97, "neighbours_A": {"Si": [1.89, 1.94, 1.95, 1.97]}, "next_atom_beyond_those_A": 3.24, "Voronoi_volume_A3": 12.8, "from_the_nearest_Si_site_A": 0.51}, "Si_atom_farthest_off_a_site": {"height_A": 0.28, "neighbours_A": {"C": [1.89], "Si": [2.25]}, "next_atom_beyond_those_A": 2.56, "Voronoi_volume_A3": 17.9, "from_the_nearest_Si_site_A": 1.56}, "C_to_that_A": 1.89, "host_atoms_well_off_their_sites": 1, "levels": {"r²SCAN": {"highest_filled": {"eV": 0.04, "share_near_the_defect": 0.52}, "lowest_empty": {"eV": 0.93, "share_near_the_defect": 0.35}}}, "over_the_lowest_form_eV": {"r²SCAN": 0.57}}, {"form": "G", "C": {"height_A": 1.65, "neighbours_A": {"Si": [1.73, 1.82, 1.82]}, "next_atom_beyond_those_A": 3.19, "Voronoi_volume_A3": 15.5, "from_the_nearest_Si_site_A": 1.03}, "levels": {"r²SCAN": {"highest_filled": {"eV": -0.01, "share_near_the_defect": 0.39}, "lowest_empty": {"eV": 0.84, "share_near_the_defect": 0.33}}}, "over_the_lowest_form_eV": {"r²SCAN": 0.89}}], "main_hops": [{"hop": 1, "between_forms": ["one that isn't listed", "one that isn't listed"], "atoms_that_move_A": [["Si", 1.76]], "Si_at_the_top": {"height_A": 2.02, "neighbours_A": {"C": [1.87]}, "next_atom_beyond_those_A": 2.27, "Voronoi_volume_A3": 18.5, "moment_muB": 0.52}, "levels": {"r²SCAN": {"highest_filled": {"eV": 0.44, "share_near_the_defect": 0.44}, "lowest_empty": {"eV": 0.83, "share_near_the_defect": 0.41}, "cell_moment_muB": 2.0}}, "top_over_the_lowest_form_eV": {"r²SCAN": 1.2}}, {"hop": 2, "between_forms": ["B", "C"], "atoms_that_move_A": [["C", 1.55]], "C_at_the_top": {"height_A": 0.0, "neighbours_A": {"Si": [1.84, 1.84, 1.93]}, "next_atom_beyond_those_A": 2.4, "Voronoi_volume_A3": 14.1}, "levels": {"r²SCAN": {"highest_filled": {"eV": 0.28, "share_near_the_defect": 0.5}, "lowest_empty": {"eV": 0.67, "share_near_the_defect": 0.48}}, "HSE06": {"highest_filled": {"eV": 0.36, "share_near_the_defect": 0.52}, "lowest_empty": {"eV": 1.03, "share_near_the_defect": 0.49}}}, "top_over_its_two_ends_eV": {"r²SCAN": [0.94, 0.94]}, "top_over_the_lowest_form_eV": {"r²SCAN": 1.3}}, {"hop": 3, "between_forms": ["G", "F"], "atoms_that_move_A": [["Si", 1.65], ["C", 0.97]], "C_at_the_top": {"height_A": 1.46, "neighbours_A": {"Si": [1.79, 1.87, 1.88]}, "next_atom_beyond_those_A": 2.44, "Voronoi_volume_A3": 14.0}, "levels": {"r²SCAN": {"highest_filled": {"eV": 0.07, "share_near_the_defect": 0.55}, "lowest_empty": {"eV": 0.9, "share_near_the_defect": 0.51}}, "HSE06": {"highest_filled": {"eV": 0.15, "share_near_the_defect": 0.57}, "lowest_empty": {"eV": 1.29, "share_near_the_defect": 0.49}}}, "top_over_its_two_ends_eV": {"r²SCAN": [0.46, 0.78]}, "top_over_the_lowest_form_eV": {"r²SCAN": 1.35}}, {"hop": 4, "between_forms": ["D", "E"], "atoms_that_move_A": [["C", 1.6], ["Si", 0.89]], "C_at_the_top": {"height_A": 0.49, "neighbours_A": {"Si": [1.82, 1.82, 1.93, 2.27]}, "next_atom_beyond_those_A": 3.16, "Voronoi_volume_A3": 14.4}, "levels": {"r²SCAN": {"highest_filled": {"eV": 0.1, "share_near_the_defect": 0.45}, "lowest_empty": {"eV": 0.83, "share_near_the_defect": 0.43}}, "HSE06": {"highest_filled": {"eV": 0.21, "share_near_the_defect": 0.47}, "lowest_empty": {"eV": 1.18, "share_near_the_defect": 0.43}}}, "top_over_its_two_ends_eV": {"r²SCAN": [0.87, 0.84]}, "top_over_the_lowest_form_eV": {"r²SCAN": 1.4}}], "lowest_route_along_[001]": {"hops_in_a_repeat": 13, "repeat_A": {"[001]": 5.44, "[1-20]": 0.0}, "highest_hop": 3, "migration_barrier_eV": {"r²SCAN": 1.35, "HSE06": 1.41, "DD-PBE0": 1.26, "PBEsol": 1.12}}, "lowest_route_along_[1-20]": {"hops_in_a_repeat": 12, "repeat_A": {"[001]": 2.72, "[1-20]": 6.09}, "highest_hop": 4, "migration_barrier_eV": {"r²SCAN": 1.4, "HSE06": 1.48, "DD-PBE0": 1.34, "PBEsol": 1.12}}}], "result": {"in the perfect crystal": {"migration_barrier_eV": {"r²SCAN": 0.66, "HSE06": 0.74, "DD-PBE0": 0.62, "PBEsol": 0.45}}, "along [001]": {"migration_barrier_eV": {"r²SCAN": 1.35, "HSE06": 1.41, "DD-PBE0": 1.26, "PBEsol": 1.12}}, "along [1-20]": {"migration_barrier_eV": {"r²SCAN": 1.4, "HSE06": 1.48, "DD-PBE0": 1.34, "PBEsol": 1.12}}, "segregation_energy_eV_negative_if_bound": {"r²SCAN": -0.95, "HSE06": -0.97, "DD-PBE0": -0.92, "PBEsol": -0.81}, "easiest_top_over_the_lowest_state_in_the_perfect_crystal_eV": {"r²SCAN": 0.4, "HSE06": 0.44, "DD-PBE0": 0.33, "PBEsol": 0.31}, "easiest_direction_less_the_perfect_crystal_eV": {"r²SCAN": 0.69, "HSE06": 0.68, "DD-PBE0": 0.64, "PBEsol": 0.67}, "agreement": "The methods agree on the sign. In r²SCAN, HSE06, DD-PBE0 and PBEsol the migration barrier is higher along the boundary. They span 0.05 eV, or 7% of the largest.", "with_the_segregation_energy_counted": {"about": "That difference plus the segregation energy is the change in the activation energy of the flux that this defect carries, while it's dilute and in equilibrium with the perfect crystal. A strongly bound one soon fills its sites, and then gains less. Another defect may carry more.", "easiest_direction_less_the_perfect_crystal_eV": {"r²SCAN": -0.26, "HSE06": -0.29, "DD-PBE0": -0.29, "PBEsol": -0.13}, "agreement": "The methods agree on the sign. In r²SCAN, HSE06, DD-PBE0 and PBEsol that flux has a lower activation energy along the boundary. They span 0.16 eV, or 55% of the largest."}, "log10_rates": {"about": "The common logarithm of (kT/h) exp(−E/kT), per second, with that migration barrier as E. The prefactor is assumed, and entropies and correlation are left out, so it may be off by a few powers of ten. It's for a defect that is already there.", "at_400_C": {"easiest direction": {"r²SCAN": 3.0, "HSE06": 2.6, "DD-PBE0": 3.7, "PBEsol": 4.8, "spread": 2.2}, "perfect crystal": {"r²SCAN": 8.2, "HSE06": 7.6, "DD-PBE0": 8.5, "PBEsol": 9.8, "spread": 2.2}}, "at_1000_C": {"easiest direction": {"r²SCAN": 8.1, "HSE06": 7.8, "DD-PBE0": 8.4, "PBEsol": 9.0, "spread": 1.2}, "perfect crystal": {"r²SCAN": 10.8, "HSE06": 10.5, "DD-PBE0": 11.0, "PBEsol": 11.6, "spread": 1.1}}}}, "structures": {"of": "C as an interstitial, or on a site beside an interstitial Si atom, at the boundary, relaxed in r²SCAN", "cell_A": [[8.1664, 6.0868, 0.0], [-8.1664, 6.0868, 0.0], [0.0, 0.0, 29.2771]], "boundary_at_z_A": 14.64, "symbols": "Si Si Si Si Si Si Si Si Si Si Si Si Si Si Si Si Si Si Si Si Si Si Si Si Si Si Si Si Si Si Si Si Si Si Si Si Si Si Si Si Si Si Si Si Si Si Si Si Si Si Si Si Si Si Si Si Si Si Si Si Si Si Si Si Si Si Si Si Si Si Si Si Si Si Si Si Si Si Si Si Si Si Si Si Si Si Si Si Si Si Si Si Si Si Si Si Si Si Si Si Si Si Si Si Si Si Si Si Si Si Si Si Si Si Si Si Si Si Si Si Si Si Si Si Si Si Si Si Si Si Si Si Si Si Si Si Si Si Si Si Si Si Si Si C", "lowest_form_A": [[2.72, 2.88, 0.0], [-0.91, 4.26, 0.76], [0.48, 0.05, 1.11], [1.75, 1.85, 1.86], [3.69, 1.85, 27.41], [4.97, 0.05, 28.17], [0.91, 4.26, 28.52], [0.0, 8.96, 0.0], [-3.63, 10.34, 0.76], [-2.25, 6.14, 1.11], [-0.97, 7.94, 1.86], [0.97, 7.94, 27.41], [2.25, 6.14, 28.17], [-1.81, 10.34, 28.52], [5.44, 8.96, 0.0], [1.81, 10.34, 0.76], [3.2, 6.14, 1.11], [4.47, 7.94, 1.86], [6.42, 7.94, 27.41], [7.69, 6.14, 28.17], [3.63, 10.34, 28.52], [0.38, 3.62, 2.58], [1.78, 5.5, 2.95], [3.15, 1.22, 3.64], [-0.98, 3.04, 4.36], [3.11, 4.9, 4.83], [1.77, 0.62, 5.47], [0.42, 2.43, 6.15], [1.76, 4.3, 6.67], [3.13, 0.02, 7.3], [4.49, 1.82, 7.97], [3.14, 3.69, 8.49], [-0.94, 5.52, 9.17], [0.42, 1.2, 9.77], [1.73, 3.09, 10.26], [0.45, 4.93, 11.0], [4.49, 0.62, 11.68], [3.08, 2.48, 12.04], [-0.95, 4.32, 12.79], [-2.26, 6.12, 13.54], [1.8, 1.87, 13.87], [0.04, 3.29, 14.63], [3.57, 1.86, 15.43], [2.64, 5.83, 15.83], [1.0, 4.3, 16.51], [2.3, 2.48, 17.25], [0.94, 0.58, 17.61], [-0.42, 4.92, 18.29], [3.67, 3.05, 19.03], [-0.38, 1.18, 19.49], [0.96, 5.5, 20.12], [2.29, 3.67, 20.81], [0.96, 1.79, 21.32], [2.3, -0.03, 21.97], [-1.76, 4.28, 22.61], [-0.42, 2.41, 23.13], [3.67, 0.59, 23.8], [2.33, 4.89, 24.45], [0.98, 3.02, 24.91], [2.3, 1.2, 25.63], [-1.78, 5.49, 26.32], [-0.38, 3.62, 26.7], [-2.34, 9.71, 2.58], [-0.94, 11.58, 2.96], [0.43, 7.3, 3.65], [-3.7, 9.12, 4.37], [0.39, 10.99, 4.84], [-0.95, 6.7, 5.48], [-2.31, 8.52, 6.15], [-0.96, 10.38, 6.68], [0.4, 6.11, 7.32], [1.77, 7.91, 7.98], [0.42, 9.77, 8.5], [-3.68, 11.6, 9.16], [-2.33, 7.3, 9.81], [-0.97, 9.16, 10.3], [-2.28, 10.99, 10.97], [1.77, 6.76, 11.71], [0.34, 8.59, 12.14], [-3.74, 10.36, 12.71], [-4.88, 12.2, 13.5], [-1.07, 8.12, 13.97], [-2.91, 9.43, 14.66], [1.66, 7.8, 15.27], [-0.46, 12.11, 15.76], [-1.86, 10.39, 16.52], [-0.61, 8.5, 17.1], [-1.9, 6.66, 17.68], [-3.13, 10.96, 18.39], [0.91, 9.09, 18.84], [-3.2, 7.24, 19.54], [-1.74, 11.54, 20.17], [-0.4, 9.7, 20.73], [-1.78, 7.87, 21.32], [-0.4, 6.08, 21.96], [-4.49, 10.36, 22.62], [-3.14, 8.49, 23.13], [0.95, 6.68, 23.8], [-0.4, 10.96, 24.42], [-1.75, 9.1, 24.91], [-0.42, 7.29, 25.63], [-4.5, 11.57, 26.33], [-3.1, 9.7, 26.7], [3.1, 9.71, 2.58], [4.5, 11.58, 2.95], [5.87, 7.3, 3.65], [1.74, 9.13, 4.37], [5.84, 10.99, 4.83], [4.49, 6.7, 5.47], [3.14, 8.52, 6.16], [4.5, 10.38, 6.66], [5.83, 6.1, 7.32], [7.21, 7.9, 7.96], [5.88, 9.78, 8.48], [1.79, 11.58, 9.13], [3.12, 7.32, 9.82], [4.49, 9.18, 10.27], [3.16, 10.99, 10.97], [7.28, 6.68, 11.65], [5.95, 8.6, 11.98], [1.77, 10.35, 12.76], [0.5, 12.14, 13.55], [4.74, 7.94, 13.81], [3.06, 9.42, 14.46], [6.45, 7.95, 15.42], [4.95, 12.17, 15.76], [3.74, 10.33, 16.5], [5.13, 8.58, 17.22], [3.79, 6.7, 17.7], [2.27, 10.92, 18.26], [6.46, 9.16, 19.01], [2.31, 7.3, 19.45], [3.62, 11.52, 20.13], [5.04, 9.75, 20.79], [3.68, 7.89, 21.3], [5.04, 6.08, 21.97], [0.95, 10.32, 22.58], [2.32, 8.49, 23.13], [6.39, 6.68, 23.81], [5.06, 10.98, 24.44], [3.71, 9.11, 24.91], [5.02, 7.29, 25.64], [0.94, 11.57, 26.31], [2.34, 9.7, 26.69], [-0.03, 8.09, 15.43]], "top_of_the_easiest_route_A": [[2.72, 2.88, 0.0], [-0.91, 4.26, 0.76], [0.48, 0.05, 1.11], [1.75, 1.85, 1.86], [3.69, 1.85, 27.41], [4.97, 0.05, 28.17], [0.91, 4.26, 28.52], [0.0, 8.96, 0.0], [-3.63, 10.34, 0.76], [-2.25, 6.14, 1.11], [-0.97, 7.94, 1.86], [0.97, 7.94, 27.41], [2.25, 6.14, 28.17], [-1.81, 10.34, 28.52], [5.44, 8.96, 0.0], [1.81, 10.34, 0.76], [3.2, 6.14, 1.11], [4.47, 7.94, 1.86], [6.42, 7.94, 27.41], [7.69, 6.14, 28.17], [3.63, 10.34, 28.52], [0.37, 3.61, 2.57], [1.76, 5.48, 2.94], [3.13, 1.2, 3.64], [-1.01, 3.02, 4.34], [3.07, 4.88, 4.82], [1.74, 0.59, 5.46], [0.37, 2.4, 6.11], [1.7, 4.26, 6.64], [3.07, -0.02, 7.31], [4.44, 1.78, 7.96], [3.06, 3.62, 8.44], [-1.01, 5.47, 9.16], [0.29, 1.17, 9.74], [1.68, 3.02, 10.24], [0.41, 4.87, 10.96], [4.44, 0.55, 11.72], [2.85, 2.29, 12.11], [-0.95, 4.2, 12.74], [-2.23, 6.0, 13.55], [1.85, 1.5, 14.9], [0.03, 3.11, 14.58], [3.97, 1.89, 15.66], [2.28, 6.04, 15.74], [1.05, 4.19, 16.46], [2.44, 2.5, 17.35], [0.99, 0.63, 17.71], [-0.32, 4.85, 18.3], [3.83, 3.11, 19.08], [-0.34, 1.22, 19.56], [1.03, 5.47, 20.13], [2.4, 3.69, 20.84], [1.03, 1.84, 21.36], [2.37, 0.01, 21.97], [-1.72, 4.29, 22.62], [-0.37, 2.43, 23.15], [3.71, 0.61, 23.81], [2.36, 4.9, 24.47], [1.01, 3.04, 24.94], [2.31, 1.21, 25.63], [-1.77, 5.49, 26.33], [-0.37, 3.62, 26.7], [-2.36, 9.7, 2.58], [-0.96, 11.57, 2.95], [0.41, 7.28, 3.65], [-3.73, 9.11, 4.36], [0.36, 10.97, 4.83], [-0.98, 6.68, 5.46], [-2.34, 8.48, 6.15], [-1.0, 10.35, 6.66], [0.34, 6.07, 7.31], [1.71, 7.88, 7.96], [0.36, 9.74, 8.48], [-3.77, 11.52, 9.11], [-2.4, 7.26, 9.82], [-1.04, 9.12, 10.26], [-2.49, 10.85, 10.96], [1.76, 6.69, 11.67], [0.36, 8.57, 12.04], [-3.87, 10.19, 12.8], [-4.99, 12.11, 13.52], [-0.89, 7.9, 13.87], [-2.61, 9.37, 14.61], [0.94, 7.92, 15.39], [-0.25, 12.26, 15.71], [-1.59, 10.42, 16.44], [-0.33, 8.58, 17.21], [-1.66, 6.66, 17.63], [-3.03, 11.0, 18.25], [1.03, 9.15, 19.01], [-3.03, 7.28, 19.48], [-1.72, 11.58, 20.13], [-0.37, 9.76, 20.8], [-1.71, 7.89, 21.33], [-0.34, 6.08, 21.96], [-4.43, 10.38, 22.66], [-3.09, 8.5, 23.14], [0.99, 6.69, 23.81], [-0.36, 10.98, 24.44], [-1.71, 9.12, 24.92], [-0.41, 7.29, 25.63], [-4.48, 11.58, 26.34], [-3.09, 9.7, 26.7], [3.09, 9.7, 2.58], [4.49, 11.57, 2.94], [5.85, 7.28, 3.64], [1.72, 9.11, 4.36], [5.8, 10.97, 4.82], [4.45, 6.68, 5.46], [3.1, 8.49, 6.15], [4.44, 10.36, 6.66], [5.78, 6.06, 7.3], [7.14, 7.88, 7.9], [5.82, 9.74, 8.46], [1.72, 11.56, 9.15], [3.07, 7.26, 9.78], [4.42, 9.13, 10.24], [3.11, 10.94, 10.96], [7.01, 6.61, 11.51], [5.78, 8.55, 12.02], [1.71, 10.37, 12.75], [0.4, 12.29, 13.21], [4.53, 7.91, 13.86], [2.73, 9.33, 14.62], [6.37, 7.91, 15.38], [5.11, 12.07, 15.82], [3.72, 10.32, 16.51], [5.1, 8.56, 17.22], [3.71, 6.68, 17.59], [2.35, 10.98, 18.32], [6.47, 9.15, 19.01], [2.38, 7.28, 19.47], [3.73, 11.58, 20.13], [5.08, 9.77, 20.8], [3.73, 7.9, 21.32], [5.09, 6.09, 21.97], [1.0, 10.38, 22.61], [2.34, 8.51, 23.12], [6.44, 6.7, 23.81], [5.08, 10.98, 24.45], [3.72, 9.12, 24.91], [5.04, 7.3, 25.63], [0.96, 11.58, 26.33], [2.35, 9.7, 26.7], [1.42, 1.69, 13.18]]}, "run_times": ["search for forms and paths on the learned potential PET-MAD (145 atoms): 8,732 s on 16 vCPUs (AMD EPYC 9755).", "r²SCAN relaxations of forms, paths and saddles in the DFT code, 17 runs (145 atoms): 27 to 277 s each on one H100.", "search for forms and paths on the learned potential PET-MAD, 15 runs (145 to 217 atoms): 4 to 5,572 s each on 8 vCPUs (AMD EPYC 9755).", "force constants on the learned potential PET-MAD, from which DFT's optimiser starts, 8 runs (145 atoms): 53 to 342 s each on 8 vCPUs (AMD EPYC 9755).", "r²SCAN single point, with a search for lower electronic states, in the DFT code, 12 runs (144 to 145 atoms): 163 to 1,372 s each on 8 vCPUs (AMD EPYC, AMD EPYC 9755).", "HSE06 stresses of the perfect crystal, for its lattice, in the DFT code (2 atoms): 7 s on 16 vCPUs (AMD EPYC).", "HSE06 single point, with a search for lower electronic states, in the DFT code, 8 runs (144 to 217 atoms): 23 to 40 s each on one H100.", "r²SCAN electronic permittivity of the perfect crystal (2 atoms): 3 s on 16 vCPUs (AMD EPYC).", "DD-PBE0 stresses of the perfect crystal, for its lattice, in the DFT code (2 atoms): 12 s on 16 vCPUs (AMD EPYC).", "DD-PBE0 single point, with a search for lower electronic states, in the DFT code, 7 runs (144 to 217 atoms): 22 to 38 s each on one H100.", "PBEsol stresses of the perfect crystal, for its lattice, in the DFT code (2 atoms): 3 s on 16 vCPUs (AMD EPYC).", "PBEsol single point, with a search for lower electronic states, in the DFT code, 5 runs (144 to 145 atoms): 263 to 532 s each on 8 vCPUs (AMD EPYC 9755).", "r²SCAN band edges of the perfect crystal (2 atoms): 3 s on 16 vCPUs (AMD EPYC).", "HSE06 band edges of the perfect crystal (2 atoms): 5 s on 16 vCPUs (AMD EPYC).", "DD-PBE0 band edges of the perfect crystal (2 atoms): 5 s on 16 vCPUs (AMD EPYC).", "PBEsol band edges of the perfect crystal (2 atoms): 4 s on 16 vCPUs (AMD EPYC).", "r²SCAN relaxations of forms, paths and saddles in the DFT code, 2 runs (217 atoms): 594 to 659 s each on 8 vCPUs (AMD EPYC 9755).", "r²SCAN single point, with a search for lower electronic states, in the DFT code, 2 runs (217 atoms): 15 to 17 s each on one H100.", "PBEsol single point, with a search for lower electronic states, in the DFT code, 3 runs (216 to 217 atoms): 12 to 13 s each on one H100.", "r²SCAN single point, with a search for lower electronic states, in the DFT code (216 atoms): 206 s on 16 vCPUs (AMD EPYC).", "DD-PBE0 single point, with a search for lower electronic states, in the DFT code (216 atoms): 41 s on one H200."]}